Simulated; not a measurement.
{"formula": "Si2CN4", "space_group": "Aea2", "property": "a dopant's or impurity's charge states, levels and formation energy", "of": {"defect": "Ba on Si's site"}, "series": ["Guests on Si's site in Si2CN4 (Aea2)", "Ba on Si's site in different crystals"], "results": {"r²SCAN": {"method": {"name": "r²SCAN supercell at one k-point, searched from several starting structures in PBEsol, corrected for its size, and set against HSE06's band edges, with the energies of the states that are stable or nearly so from a larger supercell of 168 atoms", "program": "VASP 6.6.1 for the supercells and the alignment of the band edges, and our DFT code for the host's permittivities, gap in HSE06 and competing phases, with our own scripts for the search, the relaxations and the size correction", "known_error": "As it's run here, against 16 measured levels of s and p elements on a site (12 in Si or Ge), this method was 0.09 eV off on average, or 7% of the gap (34% at worst), where guessing mid-gap is 31% off. That passed our mark. It gave no value for 2 more. The tests of the method as it's run here weren't blind: the calculation, and our rules for which values count, were refined after results on those cases had been seen, though nothing was fitted to them. Formation energies were checked only for 8 interstitial 3d metals in Si, and were 0.43 eV (16%) from measured ones on average, and mostly too low.", "formation_energies": "They are VASP's, all lowered by 0.03 eV, which is our DFT code's difference from it on single points at a charge of −2, each with its own elements. That is because VASP's PAW files here are lighter."}, "values": {"host_band_gap_in_HSE06_eV": 5.77, "stable_charges": [0, -1, -2], "further_charges_may_be_stable": true, "transition_levels": [{"charges": "0/-1", "above_valence_band_eV": 1.36, "below_conduction_band_eV": 4.41}, {"charges": "-1/-2", "above_valence_band_eV": 2.17, "below_conduction_band_eV": 3.6}], "formation_energy_with_fermi_level_at_valence_band_top_eV": {"0": 5.35, "-1": 6.71, "-2": 8.88}, "formation_energy_with_fermi_level_in_mid_gap_eV": 3.11, "growth_for_these_energies": {"chemical_potentials_from_elements_at_0_K_eV": {"Ba": -3.73, "Si": -2.98}, "in_equilibrium_with": ["the phases into which the crystal would decompose, in its place", "elemental C", "solid BaCN₂ from our own calculations", "solid Si₃N₄ from the Materials Project"]}, "unpaired_electrons": {"0": 2, "-1": 1, "-2": 0}, "capture_of_a_carrier": {"charge_before": -1, "captures": "electron", "zero_phonon_line_eV": 3.6, "relaxation_energy_eV": 0.98, "mean_phonon_energy_meV": 94, "huang_rhys_factor": null, "classical_barrier_to_nonradiative_capture_eV": 1.75, "emission_peak_if_radiative_eV": 2.62, "emission_width_at_300_K_eV": 0.74}}, "bader_charges": {"method": "Bader's partition of r²SCAN's density in our DFT code, on VASP's structures and spins, in units of e. They are usually much smaller than formal charges.", "by_the_cell's_charge": {"+2": {"guest": 1.63, "atom_that_it_replaces": 3.25, "nearest_neighbours": [{"element": "C", "count": 1, "mean_charge": 1.63, "in_the_perfect_crystal": 1.94}, {"element": "N", "count": 7, "mean_charge": -1.64, "in_the_perfect_crystal": -2.07}]}, "+1": {"guest": 1.61, "atom_that_it_replaces": 3.25, "nearest_neighbours": [{"element": "C", "count": 1, "mean_charge": 1.59, "in_the_perfect_crystal": 1.94}, {"element": "N", "count": 7, "mean_charge": -1.72, "in_the_perfect_crystal": -2.07}]}, "0": {"guest": 1.6, "atom_that_it_replaces": 3.25, "nearest_neighbours": [{"element": "C", "count": 1, "mean_charge": 1.56, "in_the_perfect_crystal": 1.94}, {"element": "N", "count": 7, "mean_charge": -1.79, "in_the_perfect_crystal": -2.07}]}, "−1": {"guest": 1.57, "atom_that_it_replaces": 3.25, "nearest_neighbours": [{"element": "C", "count": 1, "mean_charge": 1.55, "in_the_perfect_crystal": 1.94}, {"element": "N", "count": 6, "mean_charge": -1.89, "in_the_perfect_crystal": -2.11}]}, "−2": {"guest": 1.56, "atom_that_it_replaces": 3.25, "nearest_neighbours": [{"element": "C", "count": 1, "mean_charge": 1.54, "in_the_perfect_crystal": 1.94}, {"element": "N", "count": 6, "mean_charge": -1.99, "in_the_perfect_crystal": -2.11}]}}}, "second_code": {"method": "Our DFT code repeated the stable states in r²SCAN as single points on VASP's structures and spins, with its own PAW files and its own energies of the elements. It then searched each for a lower electronic state, with the spin free and the atoms held. The structures, the band edges, any change in a larger supercell and any hydrogen-like estimate are taken from the first calculation, so those aren't checked.", "levels_above_valence_band": {"(0/−1)": {"VASP_eV": 1.36, "dft_eV": 1.34, "difference_as_percent_of_the_gap": -0.3}, "(−1/−2)": {"VASP_eV": 2.17, "dft_eV": 2.14, "difference_as_percent_of_the_gap": -0.5}}, "formation_energy_from_the_elements_in_mid_gap": {"VASP_eV": 2.38, "dft_eV": 2.35, "difference_as_percent": -1.2}, "search_by_charge": {"+2": "It found no state more than 0.05 eV lower.", "+1": "It found no state more than 0.05 eV lower.", "0": "It found no state more than 0.05 eV lower.", "−1": "It found no state more than 0.05 eV lower.", "−2": "It found no state more than 0.05 eV lower."}}, "g0w0": {"method": "Our DFT code ran G₀W₀ from r²SCAN, without spin–orbit coupling, on the host's own cell, with a k-mesh of 3×3×3, and on the defect's closed shells, with the supercell's 84 sites and one k-point. A closed shell's quasiparticle gives the level with the atoms held, and our own code corrects that for the cell's size, taking its charge as a point. VASP's energy of the relaxation that follows is added where an electron leaves, and subtracted where one arrives. A level that takes several electrons at once is the mean of its steps. These levels weren't converged in the cell's size or checked against measurements, and a d or f level can depend strongly on the functional from which G₀W₀ starts.", "host's_gap_eV": 7.07, "levels": {"(−1/−2)": {"r²SCAN's_level_as_percent_of_HSE06's_gap": 38, "G₀W₀'s_level_above_its_valence_band_eV": 2.42, "as_percent_of_its_gap": 34, "steps": [{"from_charge": -2, "to_charge": -1, "G₀W₀'s_level_with_the_atoms_held_eV": 1.79, "r²SCAN's_relaxation_energy_eV": 0.61, "change_in_a_larger_supercell_eV": 0.02}]}}}}, "HSE06": {"method": {"name": "HSE06 supercell at one k-point, with the atoms relaxed from where r²SCAN left them after a search in PBEsol, and corrected for its size, with r²SCAN's changes of energy in a larger supercell of 168 atoms", "program": "Our DFT code, after the semilocal runs in VASP 6.6.1, with our own scripts for the search, the relaxations and the size correction", "known_error": "As it's run here, against 18 measured levels of s and p elements on a site (13 in Si or Ge), this method was 0.08 eV off on average, or 9% of the gap (36% at worst), and mostly too high, where guessing mid-gap is 32% off. That passed our mark. The tests of the method as it's run here weren't blind: the calculation, and our rules for which values count, were refined after results on those cases had been seen, though nothing was fitted to them."}, "values": {"host_band_gap_eV": 5.78, "stable_charges": null, "transition_levels": [{"charges": "+1/0", "above_valence_band_eV": null, "below_conduction_band_eV": null}, {"charges": "0/-1", "above_valence_band_eV": 1.15, "below_conduction_band_eV": 4.64}, {"charges": "-1/-2", "above_valence_band_eV": 2.01, "below_conduction_band_eV": 3.77}], "capture_of_a_carrier": {"charge_before": -1, "captures": "electron", "zero_phonon_line_eV": 3.77, "relaxation_energy_eV": 1.08, "mean_phonon_energy_meV": 97, "huang_rhys_factor": null, "classical_barrier_to_nonradiative_capture_eV": 1.68, "emission_peak_if_radiative_eV": 2.69, "emission_width_at_300_K_eV": 0.78}}}, "DD-RSH-CAM": {"method": {"name": "DD-RSH-CAM supercell at one k-point, with the atoms relaxed from where r²SCAN left them after a search in PBEsol, and corrected for its size, with r²SCAN's changes of energy in a larger supercell of 168 atoms", "program": "Our DFT code, after the semilocal runs in VASP 6.6.1, with our own scripts for the search, the relaxations and the size correction", "known_error": "As it's run here, against 16 measured levels of s and p elements on a site (13 in Si or Ge), this method was 0.10 eV off on average, or 10% of the gap (42% at worst), and mostly too high, where guessing mid-gap is 31% off. That passed our mark. It gave no value for 2 more. The tests of the method as it's run here weren't blind: the calculation, and our rules for which values count, were refined after results on those cases had been seen, though nothing was fitted to them."}, "values": {"host_band_gap_eV": 7.46, "stable_charges": null, "transition_levels": [{"charges": "+1/0", "above_valence_band_eV": null, "below_conduction_band_eV": null}, {"charges": "0/-1", "above_valence_band_eV": 2.13, "below_conduction_band_eV": 5.33}, {"charges": "-1/-2", "above_valence_band_eV": 3.06, "below_conduction_band_eV": 4.4}], "capture_of_a_carrier": {"charge_before": -1, "captures": "electron", "zero_phonon_line_eV": 4.4, "relaxation_energy_eV": 1.24, "mean_phonon_energy_meV": 100, "huang_rhys_factor": null, "classical_barrier_to_nonradiative_capture_eV": 2.02, "emission_peak_if_radiative_eV": 3.16, "emission_width_at_300_K_eV": 0.85}}}}, "agreement": "This defect has no settled list of stable charges in HSE06 or DD-RSH-CAM, so the functionals aren't compared on those, or on whether it has donor or acceptor levels. Of the levels that can be compared, (0/−1) differs most: r²SCAN, HSE06 and DD-RSH-CAM put it 24%, 20% and 29% of the way up their gaps, and differ by 9% of the gap. Levels that aren't settled in HSE06 and DD-RSH-CAM are left out of this comparison, and may differ more. These results aren't independent: the hybrids start from r²SCAN's structures and spins, or from each other's, and try no other charge, and r²SCAN takes HSE06's band edges.", "formation_energy_from_the_elements_in_mid_gap": {"about": "The guest comes from its element at 0 K, and any atom that it replaces returns to its own, so no compound limits their chemical potentials. The Fermi level is in the middle of HSE06's gap, and each method has its own lowest charge there. The elements have r²SCAN's structures and magnetic orders in each method, but for weak moments and moves worth under 0.05 eV, and any change that r²SCAN found in a larger supercell is added in each. Unless it's noted otherwise, the r²SCAN and rev-vdW-DF2 values are VASP's, shifted by our DFT code's difference from it on single points in r²SCAN. The HSE06 value comes from the same code and supercells as its levels, with no dispersion forces. The rev-vdW-DF2 value comes from single points in VASP on r²SCAN's structures and spins, at each charge within 0.5 eV of the lowest in r²SCAN. HSE06's and rev-vdW-DF2's formation energies haven't been checked against measurements.", "r²SCAN": {"program": "VASP, shifted towards our DFT code", "charge": -2, "energy_eV": 2.35}, "HSE06": {"no_value": "It isn't settled in this method."}, "rev-vdW-DF2": {"program": "VASP, shifted towards our DFT code", "charge": -2, "energy_eV": 1.89}, "agreement": {"on_the_sign": "they agree", "spread_eV": 0.46, "spread_as_percent_of_the_mean_size": 22}}, "explaining_quantities": {"about": "These are for the first supercell, and the charges that came out stable, except those whose energy is only an estimate. Each functional relaxes from the last one's structure, and stops once it's predicted to gain under 8 meV more (16 in r²SCAN, after its first step), so distances may be a few hundredths of an Å off its own minimum, or still the last one's. One k-point can split bonds that should be equal, by as much as 6% for a soft centre in a narrow gap, and so a splitting of that size doesn't show a real distortion. A guest's move off its site may be false too. Orbitals are Kohn–Sham ones at the supercell's one k-point, which misses the band edges, and count from that functional's own valence-band top with no correction for the cell's charge, so they aren't transition levels. The nearest atoms needn't all be bonded.", "host_band_edges_on_r²SCAN's_structure_with_the_mean_potentials_aligned": {"r²SCAN": {"valence_band_top_eV": 0.0, "conduction_band_bottom_eV": 4.94}, "HSE06": {"valence_band_top_eV": -0.61, "conduction_band_bottom_eV": 5.17}}, "host_static_permittivity_in_r²SCAN_principal_values": [5.0, 5.1, 8.9], "r²SCAN": {"moments_and_shares": "within VASP's atomic spheres", "nearest_atoms_of_the_replaced_atom_Å": {"N": [1.69, 1.72, 1.73, 1.73]}, "by_charge": {"+2": {"is_settled": false, "nearest_atoms_Å": {"N": [2.6, 2.71, 2.87, 2.9, 3.01, 3.02, 3.04], "C": [2.83]}, "guest_off_its_site_Å": 1.63, "largest_move_of_a_host_atom_Å": 2.28, "the_cell's_moment_μB": 4, "moment_on_the_guest_μB": 0.0, "highest_filled_orbital": {"eV": -0.03, "percent_on_the_guest": 0}, "lowest_empty_orbital": {"eV": 0.34, "percent_on_the_guest": 0}}, "+1": {"is_settled": false, "nearest_atoms_Å": {"N": [2.59, 2.67, 2.84, 2.94, 2.98, 3.03, 3.05], "C": [2.79]}, "guest_off_its_site_Å": 1.64, "largest_move_of_a_host_atom_Å": 2.26, "the_cell's_moment_μB": 3, "moment_on_the_guest_μB": 0.0, "highest_filled_orbital": {"eV": 0.23, "percent_on_the_guest": 1}, "lowest_empty_orbital": {"eV": 0.32, "percent_on_the_guest": 1}}, "0": {"nearest_atoms_Å": {"N": [2.61, 2.7, 2.76, 2.91, 2.99, 3.02, 3.12, 3.26], "C": [2.72]}, "guest_off_its_site_Å": 1.7, "largest_move_of_a_host_atom_Å": 2.19, "the_cell's_moment_μB": 2, "moment_on_the_guest_μB": 0.0, "highest_filled_orbital": {"eV": 0.5, "percent_on_the_guest": 0}, "lowest_empty_orbital": {"eV": 0.65, "percent_on_the_guest": 0}}, "-1": {"nearest_atoms_Å": {"N": [2.53, 2.7, 2.84, 2.92, 3.01, 3.05, 3.11], "C": [2.75]}, "guest_off_its_site_Å": 1.55, "largest_move_of_a_host_atom_Å": 2.2, "the_cell's_moment_μB": 1, "moment_on_the_guest_μB": 0.0, "highest_filled_orbital": {"eV": 0.55, "percent_on_the_guest": 0}, "lowest_empty_orbital": {"eV": 1.2, "percent_on_the_guest": 0}}, "-2": {"nearest_atoms_Å": {"N": [2.52, 2.68, 2.76, 2.88, 2.9, 3.06], "C": [2.76]}, "guest_off_its_site_Å": 1.35, "largest_move_of_a_host_atom_Å": 2.26, "the_cell's_moment_μB": 0, "highest_filled_orbital": {"eV": 0.63, "percent_on_the_guest": 0}, "lowest_empty_orbital": {"eV": 5.09, "percent_on_the_guest": 0}}}}, "HSE06": {"moments_and_shares": "Hirshfeld's and Voronoi's, in our DFT code", "nearest_atoms_of_the_replaced_atom_Å": {"N": [1.69, 1.72, 1.73, 1.73]}, "by_charge": {"+2": {"is_settled": false, "nearest_atoms_Å": {"N": [2.59, 2.71, 2.86, 2.9, 2.99, 3.01, 3.06, 3.23], "C": [2.82]}, "guest_off_its_site_Å": 1.64, "largest_move_of_a_host_atom_Å": 2.27, "the_cell's_moment_μB": 4, "moment_on_the_guest_μB": 0.04, "highest_filled_orbital": {"eV": -0.07, "percent_on_the_guest": 0}, "lowest_empty_orbital": {"eV": 1.11, "percent_on_the_guest": 1}}, "+1": {"is_settled": false, "nearest_atoms_Å": {"N": [2.59, 2.61, 2.91, 2.99, 3.01, 3.02, 3.06, 3.18], "C": [2.84]}, "guest_off_its_site_Å": 1.61, "largest_move_of_a_host_atom_Å": 2.28, "the_cell's_moment_μB": 3, "moment_on_the_guest_μB": 0.02, "highest_filled_orbital": {"eV": 0.28, "percent_on_the_guest": 1}, "lowest_empty_orbital": {"eV": 1.1, "percent_on_the_guest": 0}}, "0": {"is_settled": false, "nearest_atoms_Å": {"N": [2.64, 2.66, 2.77, 2.84, 3.03, 3.06, 3.11, 3.24], "C": [2.69]}, "guest_off_its_site_Å": 1.67, "largest_move_of_a_host_atom_Å": 2.16, "the_cell's_moment_μB": 2, "moment_on_the_guest_μB": 0.01, "highest_filled_orbital": {"eV": 0.49, "percent_on_the_guest": 1}, "lowest_empty_orbital": {"eV": 1.64, "percent_on_the_guest": 1}}, "-1": {"is_settled": false, "nearest_atoms_Å": {"N": [2.52, 2.68, 2.83, 2.88, 3.01, 3.07, 3.12], "C": [2.73]}, "guest_off_its_site_Å": 1.54, "largest_move_of_a_host_atom_Å": 2.17, "the_cell's_moment_μB": 1, "moment_on_the_guest_μB": 0.01, "highest_filled_orbital": {"eV": 0.5, "percent_on_the_guest": 1}, "lowest_empty_orbital": {"eV": 2.12, "percent_on_the_guest": 0}}, "-2": {"is_settled": false, "nearest_atoms_Å": {"N": [2.51, 2.67, 2.72, 2.85, 2.9, 3.08], "C": [2.73]}, "guest_off_its_site_Å": 1.32, "largest_move_of_a_host_atom_Å": 2.27, "the_cell's_moment_μB": 0, "highest_filled_orbital": {"eV": 0.61, "percent_on_the_guest": 0}, "lowest_empty_orbital": {"eV": 5.98, "percent_on_the_guest": 1}}}}, "DD-RSH-CAM": {"moments_and_shares": "Hirshfeld's and Voronoi's, in our DFT code", "nearest_atoms_of_the_replaced_atom_Å": {"N": [1.69, 1.72, 1.73, 1.73]}, "by_charge": {"+2": {"is_settled": false, "nearest_atoms_Å": {"N": [2.58, 2.75, 2.89, 2.97, 2.97, 3.02, 3.14, 3.18], "C": [2.82]}, "guest_off_its_site_Å": 1.65, "largest_move_of_a_host_atom_Å": 2.26, "the_cell's_moment_μB": 4, "moment_on_the_guest_μB": 0.04, "highest_filled_orbital": {"eV": -0.11, "percent_on_the_guest": 0}, "lowest_empty_orbital": {"eV": 3.15, "percent_on_the_guest": 1}}, "+1": {"is_settled": false, "nearest_atoms_Å": {"N": [2.59, 2.59, 2.96, 2.98, 3.05, 3.09, 3.11, 3.12], "C": [2.86]}, "guest_off_its_site_Å": 1.54, "largest_move_of_a_host_atom_Å": 2.31, "the_cell's_moment_μB": 3, "moment_on_the_guest_μB": 0.02, "highest_filled_orbital": {"eV": 0.27, "percent_on_the_guest": 2}, "lowest_empty_orbital": {"eV": 3.13, "percent_on_the_guest": 0}}, "0": {"is_settled": false, "nearest_atoms_Å": {"N": [2.66, 2.68, 2.79, 2.81, 3.1, 3.13, 3.18, 3.2], "C": [2.68]}, "guest_off_its_site_Å": 1.64, "largest_move_of_a_host_atom_Å": 2.19, "the_cell's_moment_μB": 2, "moment_on_the_guest_μB": 0.01, "highest_filled_orbital": {"eV": 0.5, "percent_on_the_guest": 1}, "lowest_empty_orbital": {"eV": 3.7, "percent_on_the_guest": 1}}, "-1": {"is_settled": false, "nearest_atoms_Å": {"N": [2.51, 2.67, 2.84, 2.89, 3.03, 3.13], "C": [2.74]}, "guest_off_its_site_Å": 1.51, "largest_move_of_a_host_atom_Å": 2.17, "the_cell's_moment_μB": 1, "moment_on_the_guest_μB": 0.01, "highest_filled_orbital": {"eV": 0.54, "percent_on_the_guest": 1}, "lowest_empty_orbital": {"eV": 4.25, "percent_on_the_guest": 0}}, "-2": {"is_settled": false, "nearest_atoms_Å": {"N": [2.51, 2.65, 2.71, 2.83, 2.96], "C": [2.75]}, "guest_off_its_site_Å": 1.28, "largest_move_of_a_host_atom_Å": 2.29, "the_cell's_moment_μB": 0, "highest_filled_orbital": {"eV": 0.57, "percent_on_the_guest": 0}, "lowest_empty_orbital": {"eV": 7.63, "percent_on_the_guest": 2}}}}}, "structure": {"host": {"relaxed_in": "r²SCAN", "relaxed_by": "our DFT code", "cell": {"a": 5.467, "b": 13.926, "c": 4.85}, "sites": [["Si", "8b", 0.097, 0.2023, 0], ["C", "4a", 0, 0, 0.0491], ["N", "8b", 0.0282, 0.0856, 0.0553], ["N", "8b", 0.1257, 0.228, 0.6543]], "starting_structure": "a calculated one from the Materials Project"}, "defect_in_r²SCAN": {"supercell_vectors_Å": [[10.935, 0.0, 0.0], [5.467, -6.963, -7.274], [5.467, 6.963, -7.274]], "the_16_nearest_atoms_from_the_guest_by_charge_Å": {"+2, not settled": [["N", 0.93, 1.97, -1.42], ["N", -0.56, 2.36, 1.22], ["C", 0.24, -2.1, 1.89], ["N", 0.16, -2.74, 0.83], ["N", 2.39, -0.28, -1.62], ["N", 0.25, -1.23, 2.73], ["N", -2.54, -0.17, -1.63], ["N", 2.33, 1.56, 1.17], ["N", -1.82, 2.39, -1.27], ["C", -2.51, -1.38, -1.75], ["Si", 2.4, 1.38, -2.06], ["Si", -2.02, 2.81, 0.4], ["Si", -0.36, 2.87, -2.07], ["C", 2.81, -1.43, -1.76], ["N", -3.19, 1.8, 1.16], ["Si", -3.04, 1.42, -2.01]], "+1, not settled": [["N", 0.92, 1.94, -1.44], ["N", -0.54, 2.33, 1.19], ["C", 0.26, -2.06, 1.86], ["N", 0.26, -2.71, 0.78], ["N", 2.43, -0.28, -1.63], ["N", 0.24, -1.21, 2.71], ["N", -2.53, -0.17, -1.65], ["N", 2.35, 1.56, 1.16], ["N", -1.82, 2.4, -1.27], ["C", -2.52, -1.38, -1.77], ["Si", 2.4, 1.4, -2.04], ["Si", -1.98, 2.8, 0.41], ["Si", -0.34, 2.87, -2.05], ["C", 2.85, -1.42, -1.77], ["N", -3.19, 1.79, 1.15], ["Si", -0.29, 2.67, 2.82]], "0": [["N", 0.95, 1.97, -1.43], ["N", -0.5, 2.35, 1.22], ["C", 0.28, -1.98, 1.84], ["N", 0.26, -2.65, 0.76], ["N", 0.28, -1.12, 2.67], ["N", 2.51, -0.23, -1.61], ["N", -2.52, -0.14, -1.65], ["N", 2.4, 1.61, 1.18], ["N", -1.78, 2.43, -1.25], ["C", -2.5, -1.35, -1.76], ["Si", -1.93, 2.82, 0.44], ["Si", 2.43, 1.45, -2.01], ["Si", -0.3, 2.9, -2.03], ["C", 2.9, -1.38, -1.75], ["N", -3.16, 1.83, 1.17], ["Si", -3.0, 1.47, -2.0]], "-1": [["N", 0.94, 1.82, -1.49], ["N", -0.53, 2.38, 1.17], ["C", 0.26, -2.11, 1.75], ["N", 0.24, -2.75, 0.65], ["N", 0.25, -1.28, 2.61], ["N", 2.36, 1.48, 1.13], ["N", 2.51, -0.37, -1.69], ["N", -2.56, -0.27, -1.73], ["N", -1.8, 2.28, -1.3], ["Si", -1.97, 2.7, 0.39], ["Si", 2.37, 1.32, -2.09], ["Si", -0.29, 2.71, -2.08], ["C", -2.52, -1.48, -1.81], ["C", 2.88, -1.52, -1.79], ["N", -3.2, 1.66, 1.11], ["Si", -0.32, 2.61, 2.79]], "-2": [["N", 0.77, 1.7, -1.69], ["N", -0.72, 2.39, 0.99], ["N", 2.25, 1.27, 0.97], ["C", 0.06, -2.26, 1.59], ["N", 0.08, -1.47, 2.47], ["N", 0.03, -2.87, 0.46], ["N", 2.34, -0.5, -1.91], ["N", -1.96, 2.15, -1.47], ["N", -2.75, -0.41, -1.91], ["Si", -2.15, 2.6, 0.21], ["Si", 2.21, 1.2, -2.27], ["Si", -0.47, 2.59, -2.26], ["Si", -0.47, 2.51, 2.61], ["Si", 2.3, 1.14, 2.61], ["C", -2.67, -1.61, -1.99], ["C", 2.7, -1.66, -1.98]]}}}, "notes": {"on all the methods": ["Charges from +2 to −2 were calculated, in a supercell of 84 atoms whose images lie 10.9 Å apart. There, at one mean-value k-point, away from Γ, VASP relaxed 88 defect structures with PBEsol, and then, with r²SCAN, the best at each charge that the defect held. A relaxation stops, often at its first step in the second functional, once it is predicted to gain under 4 meV more in the first or 8 meV in the second (16 after its first step), and that gain is counted. One that runs out of steps may have up to 50 meV left. The size correction (after Kumagai and Oba) uses a static permittivity of 5.0 to 8.9 by axis. Of the structures in PBEsol, 60 began from random distortions, at charges of +2, +1, 0, −1 and −2. Where PBEsol left other forms near the best there, the lowest few were relaxed in r²SCAN too. That stage found no clearly lower state that is counted.", "Only the nearest neighbours are listed, so longer bonds may be left out.", "Every value leaves out spin–orbit coupling, which in r²SCAN hardly changes the host's gap.", "The host was relaxed with its symmetry kept. On a coarser k-mesh that both codes took, VASP's gap with the supercell's PAW files differs from our DFT code's in HSE06 by +0.001 eV (+0.0%), and in DD-RSH-CAM by +0.026 eV (+0.4%).", "DD-RSH-CAM's share of exact exchange comes from the electronic permittivity in r²SCAN, and wasn't made self-consistent. Fitted to the screening in the random-phase approximation on r²SCAN's bands, its inverse range is 1.31 Å⁻¹.", "The search can still miss a lower structure. In 91 settled defects of a random sample, twelve further random starting structures at each charge that they held lowered the least energy at some Fermi level by over 0.1 eV in 11, in r²SCAN's first supercell. The median of those falls was 0.4 eV (17% of the gap), and the largest 1.9 eV. Counting unstable charges too, 27 of 424 states fell by over 0.1 eV. This record's values include no such further random structures.", "To scale any error here, 0.1 eV is 1.7% of this crystal's gap in HSE06. The tests and other runs of ours that the methods' notes cite mostly used earlier builds of the programs."], "on r²SCAN": ["Aligned by the mean electrostatic potential, HSE06's valence-band top lies 0.61 eV below r²SCAN's, and its conduction-band bottom 0.23 eV above r²SCAN's, whose gap is 4.94 eV with the supercell's settings. Unless it is said below, a deep level stays put while those edges move, so its depth changes by that edge's shift.", "With r²SCAN, VASP also relaxed the states that are stable or nearly so in a larger supercell, of 168 atoms whose images lie 13.9 Å apart, and corrected them likewise. That changed their energies by +0.11 eV at +2, +0.08 eV at +1, +0.05 eV at 0, +0.05 eV at −1 and +0.06 eV at −2. The results include those changes, while the structures and the relaxation that follows a capture are the first cell's. Any other charge takes the change of the nearest one that was repeated. Counting from the valence-band top, the first cell alone gave (+2/+1) at 0.21 eV; (+1/0) at 0.75 eV; (0/−1) at 1.37 eV; (−1/−2) at 2.15 eV. Not all of that is settled.", "At a charge of −2, it has 6 N at 2.52 to 3.06 Å and 1 C at 2.76 Å, where Si had 4 N at 1.69 to 1.73 Å and 1 C at 2.88 Å, and lies 1.3 Å off the site, and one N atom has moved 2.3 Å away from the defect's site. At a charge of −1, with one unpaired electron and 67% of the atoms' spin on one N, it has 6 N at 2.53 to 3.05 Å and 1 C at 2.75 Å, where Si had 4 N at 1.69 to 1.73 Å and 1 C at 2.88 Å, and lies 1.6 Å off the site, and one N atom has moved 2.2 Å away from the defect's site. At a charge of 0, with two unpaired electrons and 72% of the atoms' spin on three N, it has 7 N at 2.61 to 3.12 Å and 1 C at 2.72 Å, where Si had 4 N at 1.69 to 1.73 Å and 1 C at 2.88 Å, and lies 1.7 Å off the site, and one N atom has moved 2.2 Å away from the defect's site. At a charge of +1, with three unpaired electrons and 59% of the atoms' spin on four N, it has 7 N at 2.59 to 3.05 Å and 1 C at 2.79 Å, where Si had 4 N at 1.69 to 1.73 Å and 1 C at 2.88 Å, and lies 1.6 Å off the site, and one N atom has moved 2.3 Å away from the defect's site. At a charge of +2, with four unpaired electrons and 68% of the atoms' spin on five N, it has 7 N at 2.60 to 3.04 Å and 1 C at 2.83 Å, where Si had 4 N at 1.69 to 1.73 Å and 1 C at 2.88 Å, and lies 1.6 Å off the site, and one N atom has moved 2.3 Å away from the defect's site.", "By these energies the crystal can't form from N₂ at 1000 K and 1 bar (−1.03 eV for N), so, of the growths that its competing phases allow, the one that needs the least of that gas is taken, whether or not it is the best. These energies put the crystal 82 meV per atom above its competing phases of other formulas, so it is taken as level with them, which narrows the chemical potentials' range or fixes them.", "At a charge of −1 the defect can capture an electron from the conduction-band bottom, which frees 3.60 eV. The atoms then move, by 3.6 amu^½ Å in mass-weighted distance, and give 0.98 eV to phonons, so the emission peaks at 2.62 eV. Of that relaxation, 0.30 eV is the correction for the cell's size, mostly for the ions' polarisation beyond it. The motion and its forces are only those within the cell. By the forces that set off that motion, the phonons' mean energy is 94 meV. That makes the band 0.72 eV wide at half its height in the cold, and 0.74 eV at 300 K. The two states' parabolas cross 1.8 eV up, which is the classical barrier to capture without light. Any error in HSE06's gap passes into these energies. Stiff modes rule the phonons' mean energy, and far softer ones the atoms' motion, so that Huang–Rhys factor can't be trusted. The electron is taken from its band's edge, though by this method it first traps itself in this crystal, by 1.38 eV, which would lower the zero-phonon line by as much. In our tests of an earlier version of this method in GaN, emission peaks were 0.15 to 0.9 eV too low, or 4 to 26% of its gap.", "At a charge of +2 the last hole lies on the host, is repelled by the defect, and is bound by less than the valence-band top moves from r²SCAN to HSE06, so that charge isn't counted. At a charge of +1, but for the move of the valence-band top to HSE06's, holes are bound hardly more deeply than in the perfect crystal, if at all, and may lie on the host. So that charge isn't counted. Whether a charge more positive than 0 is stable isn't known, since that turns on an energy that this method can't give.", "These numbers aren't settled, and are only for information. With the Fermi level at the valence-band top, the formation energy came out at 4.45 eV at a charge of +2 and 4.62 eV at +1. Counted from the valence-band top, the runs put the level (+2/+1) at 0.17 eV and the level (+1/0) at 0.73 eV.", "With the Fermi level less than 1.33 eV below the conduction-band bottom its energy is below zero, so it would form until it had pushed the Fermi level back. No growth is in equilibrium with so unstable a crystal. ", "The supercell's shape and volume were held, and the strain around this Ba reaches its images, so the formation energies may be too high or too low.", "HSE06 often makes so wide a gap too narrow, by a few tenths of an eV or, in the widest, by over 2 eV, so levels may lie further from one edge or both than is given, and one just inside the true gap may be missed. The edges' error also passes into the formation energies of charged states, and of those with a shallow or localised carrier.", "The chemical potentials rest on energies at 0 K in r²SCAN, by our DFT code, of the elements, the host and any competing phases, each relaxed within its symmetry and searched for lower magnetic states in small cells. Those phases were picked from lists of known and predicted crystals by earlier calculations and learned potentials' estimates, so one may have been missed. Unmeasured cells that seem to be only the host with a little of the guest weren't counted."], "on HSE06": ["Our DFT code then relaxed the perfect cell and five of the defect's structures in HSE06, on the same lattice. The perfect cell's atoms moved by up to 0.01 Å, which gained 0.07 eV, and the defect's structures were given the same moves beforehand. The valence-band top and the gap of 5.78 eV are HSE06's by our DFT code for the crystal's own cell, whose atoms were relaxed likewise, but on a k-mesh and with its symmetry kept. That widened the gap by 0.01 eV.", "The study in r²SCAN has these doubts. At a charge of +2 the last hole lies on the host, is repelled by the defect, and is bound by less than the valence-band top moves from r²SCAN to HSE06, so that charge isn't counted. At a charge of +1, but for the move of the valence-band top to HSE06's, holes are bound hardly more deeply than in the perfect crystal, if at all, and may lie on the host. So that charge isn't counted. Whether a charge more positive than 0 is stable isn't known, since that turns on an energy that this method can't give. The hybrid started only from its structures, so a level beside a charge of +1 isn't settled here either.", "A charge of +2 isn't counted, since in r²SCAN the last carrier at +2 lies on the host, and is repelled by the defect.", "At each structure's end our DFT code searched for a lower electronic state, with the net spin free. The atoms were held in that search, so it can miss a state that is lower only once they have moved. For the states that count it found none more than 0.03 eV lower.", "With r²SCAN, VASP also relaxed the states that are stable or nearly so in a larger supercell, of 168 atoms whose images lie 13.9 Å apart, and corrected them likewise. That changed their energies by +0.11 eV at +2, +0.08 eV at +1, +0.05 eV at 0, +0.05 eV at −1 and +0.06 eV at −2. HSE06 wasn't run in that cell, and its energies at those charges are given the same changes. Any other charge takes the change of the nearest one that was repeated.", "As the Fermi level rises through the gap, the defect's charge seems to go from +2 to +1, then 0, then −1, then −2. (+2/+1) isn't settled, and came out 0.02 eV above the valence-band top and 5.76 eV below the conduction-band bottom. (+1/0) isn't settled, and came out 0.53 eV above the valence-band top and 5.25 eV below the conduction-band bottom. (0/−1) lies 1.15 eV above the valence-band top and 4.64 eV below the conduction-band bottom. (−1/−2) lies 2.01 eV above the valence-band top and 3.77 eV below the conduction-band bottom.", "Counting from the valence-band top, the study from r²SCAN's energies, in HSE06's gap of 5.77 eV on r²SCAN's structure, has (+2/+1) at 0.17 eV; (+1/0) at 0.73 eV; (0/−1) at 1.36 eV; (−1/−2) at 2.17 eV. Not all of that study's levels are settled.", "At a charge of −2, it has 5 N at 2.51 to 2.90 Å and 1 C at 2.73 Å, where Si had 4 N at 1.69 to 1.73 Å and 1 C at 2.87 Å, and lies 1.3 Å off the site, and one N atom has moved 2.3 Å away from the defect's site. At a charge of −1, with one unpaired electron and 69% of the atoms' spin on one N, it has 6 N at 2.52 to 3.07 Å and 1 C at 2.73 Å, where Si had 4 N at 1.69 to 1.73 Å and 1 C at 2.87 Å, and lies 1.5 Å off the site, and one N atom has moved 2.2 Å away from the defect's site. At a charge of 0, with two unpaired electrons and 66% of the atoms' spin on two N, it has 7 N at 2.64 to 3.11 Å and 1 C at 2.69 Å, where Si had 4 N at 1.69 to 1.73 Å and 1 C at 2.87 Å, and lies 1.7 Å off the site, and one N atom has moved 2.2 Å away from the defect's site. At a charge of +1, with three unpaired electrons and 72% of the atoms' spin on four N, it has 7 N at 2.59 to 3.06 Å and 1 C at 2.84 Å, where Si had 4 N at 1.69 to 1.73 Å and 1 C at 2.87 Å, and lies 1.6 Å off the site, and one N atom has moved 2.3 Å away from the defect's site. At a charge of +2, with four unpaired electrons and 74% of the atoms' spin on five N, it has 7 N at 2.59 to 3.06 Å and 1 C at 2.82 Å, where Si had 4 N at 1.69 to 1.73 Å and 1 C at 2.87 Å, and lies 1.6 Å off the site, and one N atom has moved 2.3 Å away from the defect's site.", "The defect's own relaxation in HSE06 gained 0.06 eV at +2, 0.18 eV at +1, 0.08 eV at 0, 0.03 eV at −1 and 0.04 eV at −2.", "At a charge of −1 the defect can capture an electron from the conduction-band bottom, which frees 3.77 eV. The atoms then move, by 3.8 amu^½ Å in mass-weighted distance, and give 1.08 eV to phonons, so the emission peaks at 2.69 eV. Of that relaxation, 0.30 eV is the correction for the cell's size, mostly for the ions' polarisation beyond it. The motion and its forces are only those within the cell. By the forces that set off that motion, the phonons' mean energy is 97 meV. That makes the band 0.76 eV wide at half its height in the cold, and 0.78 eV at 300 K. The two states' parabolas cross 1.7 eV up, which is the classical barrier to capture without light. Any error in HSE06's gap passes into these energies. Stiff modes rule the phonons' mean energy, and far softer ones the atoms' motion, so that Huang–Rhys factor can't be trusted. This hybrid's light, as it's calculated here, wasn't checked against measurement.", "That near the valence-band top, and at so high a charge, (+2/+1) may not lie in the gap at all, given the error of the correction for the cell's size.", "HSE06 often makes so wide a gap too narrow, by a few tenths of an eV or, in the widest, by over 2 eV, so levels may lie further from one edge or both than is given, and one just inside the true gap may be missed.", "The search can miss holes that are trapped on separate anions, and the hybrid was given a further start for them only where its notes say so, on one choice of atoms. So a state with several holes may lie lower than any here, by some tenths of an eV or more, which would move or add levels on the valence band's side."], "on DD-RSH-CAM": ["Our DFT code then relaxed the perfect cell and five of the defect's structures in DD-RSH-CAM, on the same lattice. The perfect cell's atoms moved by up to 0.05 Å, which gained 0.36 eV, and the defect's structures were given the same moves beforehand. The valence-band top and the gap of 7.46 eV are DD-RSH-CAM's by our DFT code for the crystal's own cell, whose atoms were relaxed likewise, but on a k-mesh and with its symmetry kept. That widened the gap by 0.04 eV. DD-RSH-CAM's share of exact exchange falls from 100% at short range to 30% at long range, which is the inverse of the crystal's electronic permittivity, and is half way between at 0.4 Å.", "The study in r²SCAN has these doubts. At a charge of +2 the last hole lies on the host, is repelled by the defect, and is bound by less than the valence-band top moves from r²SCAN to HSE06, so that charge isn't counted. At a charge of +1, but for the move of the valence-band top to HSE06's, holes are bound hardly more deeply than in the perfect crystal, if at all, and may lie on the host. So that charge isn't counted. Whether a charge more positive than 0 is stable isn't known, since that turns on an energy that this method can't give. The hybrid started only from its structures, so a level beside a charge of +1 isn't settled here either.", "A charge of +2 isn't counted, since in r²SCAN the last carrier at +2 lies on the host, and is repelled by the defect.", "At each structure's end our DFT code searched for a lower electronic state, with the net spin free. The atoms were held in that search, so it can miss a state that is lower only once they have moved. For the states that count it found none more than 0.03 eV lower.", "With r²SCAN, VASP also relaxed the states that are stable or nearly so in a larger supercell, of 168 atoms whose images lie 13.9 Å apart, and corrected them likewise. That changed their energies by +0.11 eV at +2, +0.08 eV at +1, +0.05 eV at 0, +0.05 eV at −1 and +0.06 eV at −2. DD-RSH-CAM wasn't run in that cell, and its energies at those charges are given the same changes. Any other charge takes the change of the nearest one that was repeated.", "As the Fermi level rises through the gap, the defect's charge seems to go from +2 to +1, then 0, then −1, then −2. (+2/+1) isn't settled, and came out 1.12 eV above the valence-band top and 6.34 eV below the conduction-band bottom. (+1/0) isn't settled, and came out 1.54 eV above the valence-band top and 5.92 eV below the conduction-band bottom. (0/−1) lies 2.13 eV above the valence-band top and 5.33 eV below the conduction-band bottom. (−1/−2) lies 3.06 eV above the valence-band top and 4.40 eV below the conduction-band bottom.", "Counting from the valence-band top, the study from r²SCAN's energies, in HSE06's gap of 5.8 eV, has (+2/+1) at 0.17 eV; (+1/0) at 0.73 eV; (0/−1) at 1.36 eV; (−1/−2) at 2.17 eV. That puts (+2/+1) 5.60 eV, (+1/0) 5.04 eV, (0/−1) 4.41 eV and (−1/−2) 3.60 eV below HSE06's conduction-band bottom. Not all of that study's levels are settled.", "At a charge of −2, it has 5 N at 2.51 to 2.96 Å and 1 C at 2.75 Å, where Si had 4 N at 1.69 to 1.73 Å and 1 C at 2.87 Å, and lies 1.3 Å off the site, and one N atom has moved 2.3 Å away from the defect's site. At a charge of −1, with one unpaired electron and 75% of the atoms' spin on one N, it has 5 N at 2.51 to 3.03 Å and 1 C at 2.74 Å, where Si had 4 N at 1.69 to 1.73 Å and 1 C at 2.87 Å, and lies 1.5 Å off the site, and one N atom has moved 2.2 Å away from the defect's site. At a charge of 0, with two unpaired electrons and 75% of the atoms' spin on two N, it has 8 N at 2.66 to 3.20 Å and 1 C at 2.68 Å, where Si had 5 N at 1.69 to 3.20 Å and 1 C at 2.87 Å, and lies 1.6 Å off the site, and one N atom has moved 2.2 Å away from the defect's site. At a charge of +1, with three unpaired electrons and 79% of the atoms' spin on four N, it has 8 N at 2.59 to 3.12 Å and 1 C at 2.86 Å, where Si had 5 N at 1.69 to 3.20 Å and 1 C at 2.87 Å, and lies 1.5 Å off the site, and one N atom has moved 2.3 Å away from the defect's site. At a charge of +2, with four unpaired electrons and 79% of the atoms' spin on five N, it has 7 N at 2.58 to 3.14 Å and 1 C at 2.82 Å, where Si had 4 N at 1.69 to 1.73 Å and 1 C at 2.87 Å, and lies 1.7 Å off the site, and one N atom has moved 2.3 Å away from the defect's site.", "The defect's own relaxation in DD-RSH-CAM gained 0.27 eV at +2, 0.62 eV at +1, 0.38 eV at 0, 0.15 eV at −1 and 0.17 eV at −2.", "At a charge of −1 the defect can capture an electron from the conduction-band bottom, which frees 4.40 eV. The atoms then move, by 4.1 amu^½ Å in mass-weighted distance, and give 1.24 eV to phonons, so the emission peaks at 3.16 eV. Of that relaxation, 0.31 eV is the correction for the cell's size, mostly for the ions' polarisation beyond it. The motion and its forces are only those within the cell. By the forces that set off that motion, the phonons' mean energy is 100 meV. That makes the band 0.83 eV wide at half its height in the cold, and 0.85 eV at 300 K. The two states' parabolas cross 2.0 eV up, which is the classical barrier to capture without light. Any error in DD-RSH-CAM's gap passes into these energies. Stiff modes rule the phonons' mean energy, and far softer ones the atoms' motion, so that Huang–Rhys factor can't be trusted. This hybrid's light, as it's calculated here, wasn't checked against measurement.", "The search can miss holes that are trapped on separate anions, and the hybrid was given a further start for them only where its notes say so, on one choice of atoms. So a state with several holes may lie lower than any here, by some tenths of an eV or more, which would move or add levels on the valence band's side."]}, "run_times": ["HSE06 single point, with a search for lower states, in our DFT code, 2 runs (84 atoms): 262 s each on 8 vCPUs (AMD EPYC, Intel Xeon).", "HSE06 relaxation, with a search for lower states, in our DFT code, 6 runs (84 atoms): 236 to 5,243 s each on 8 vCPUs (AMD EPYC, Intel Xeon).", "HSE06 band edges of the host in our DFT code (14 atoms): 15 s on 16 vCPUs (AMD EPYC).", "HSE06 relaxation of the host's own cell in our DFT code (14 atoms): 46 s on 8 vCPUs (Intel Xeon).", "HSE06 band edges of the host in our DFT code (14 atoms): 40 s on 8 vCPUs (AMD EPYC).", "DD-RSH-CAM single point, with a search for lower states, in our DFT code, 2 runs (84 atoms): 169 to 283 s each on 8 vCPUs (AMD EPYC, Intel Xeon).", "DD-RSH-CAM relaxation, with a search for lower states, in our DFT code, 7 runs (84 atoms): 471 to 9,399 s each on 8 vCPUs (AMD EPYC, Intel Xeon).", "DD-RSH-CAM band edges of the host in our DFT code (14 atoms): 22 s on 16 vCPUs (AMD EPYC).", "DD-RSH-CAM relaxation of the host's own cell in our DFT code (14 atoms): 86 s on 8 vCPUs (AMD EPYC).", "DD-RSH-CAM band edges of the host in our DFT code (14 atoms): 120 s on 8 vCPUs (Intel Xeon).", "HSE06 single point of a reference in our DFT code, 2 runs (1 to 2 atoms): 13 to 30 s each on 8 vCPUs (AMD EPYC).", "r²SCAN single point, with a search for lower states, in our DFT code, 6 runs (84 atoms): 35 to 342 s each on 8 vCPUs (AMD EPYC, Intel Xeon).", "r²SCAN single point of a reference in our DFT code, 2 runs (1 to 2 atoms): 3 to 4 s each on 8 vCPUs (AMD EPYC).", "G₀W₀ of the host in our DFT code (14 atoms): 20 s on 16 vCPUs (Intel Xeon).", "G₀W₀ of a doped supercell in our DFT code (84 atoms): 263 s on 16 vCPUs (Intel Xeon)."]}